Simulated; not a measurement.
{"formula": "K3U2HfS6", "space_group": "C2/m", "property": "orbital make-up of the electronic states", "method": {"name": "r²SCAN, with Löwdin's projections of the states", "program": "our DFT code", "known_error": "In our tests on 61 crystals, our DFT code and VASP agreed within 0.05 eV on a centre and 1 point on a share nine times in ten, but another choice of orbitals often changes a share by 10 to 60% of itself, and typically moves a centre by 0.1 eV, or by 0.3 for an early metal's d and 0.7 for a metal's p."}, "notes": ["Our DFT code projects the states on free atoms' orbitals, made orthogonal by Löwdin's method, and our own script averages over energy, so counts and shares are approximate.", "A shell's centre is the mean energy of the middle 80% of its filled states, over all its element's atoms, and its marks are the means around their 10% and 90% points. Its count includes its share of the bonds, so a formally empty shell has one too.", "Energies are from the Fermi level, and states are counted down to −12 eV, or −17 for K 3p, U 6d, Hf 5d and S 3p. A shell may have gaps between its marks, so its centre is a mean and needn't be a level. Weight in a distant band can pull a mark far out, and the centre too.", "In reality the 5f states of U are much changed by spin–orbit coupling and by correlation, which are left out, so their figures are only a rough guide.", "Densities of states are of both spins, and are converged to about 5%, except beside narrow peaks and in dips. Those at the Fermi level are averaged over about 0.1 eV, so beside a steep edge they take in its tail.", "The empty d shell of K isn't projected on, though those of Ca, Sr and Ba are. So the other atoms' figures take in part of that weight, and can read up to about a fifth higher than they would beside one of those three.", "The rest of the states lies in shells that aren't named, such as most elements' outer s, or in no orbital, as between the atoms. Most metals' empty p shells aren't projected on, so their neighbours' counts and shares take in part of that weight.", "The d shell of U is wide enough to take in part of the neighbours' states, so its weight in the filled states and at the Fermi level can be too high.", "These states are calculated without spin–orbit coupling, which would split Hf 5d.", "The remaining notes are on the crystal's structure and ground state.", "A partly filled 5f shell has several states in r²SCAN, and a calculation can end in one that is up to 0.1 eV per atom above the lowest, with another gap and another ranking of the magnetic orders. In our tests, r²SCAN's volumes for metals with moments on uranium ran from 4% too small to 7% too large.", "DFT can miss strong correlation in the 5f bands of uranium, so the real states at the Fermi level may be quite different.", "r²SCAN can give a metal moments that are too large, or that the real one lacks, and can choose the wrong order."], "caution": "The crystal's structure or ground state is in some doubt; see the notes after the results.", "structure": {"cell": {"a": 6.894, "b": 11.924, "c": 7.735, "beta": 107.33}, "sites": [["K", "2a", 0, 0, 0], ["K", "4g", 0, 0.33, 0], ["U", "4h", 0, 0.1665, 0.5], ["Hf", "2d", 0, 0.5, 0.5], ["S", "4i", 0.2574, 0, 0.7046], ["S", "8j", 0.2244, 0.3444, 0.7047]], "relaxed_in": "r²SCAN", "starting_structure": "a calculated one from the Alexandria database"}, "values": {"filled_shells": {"K 3p": {"electrons_per_atom": 6.0, "centre_eV": -15.58, "lower_mark_eV": -15.8, "upper_mark_eV": -15.3}, "U 6d": {"electrons_per_atom": 2.2, "centre_eV": null, "lower_mark_eV": null, "upper_mark_eV": -1.0}, "U 5f": {"electrons_per_atom": 3.1, "centre_eV": -0.9, "lower_mark_eV": -3.2, "upper_mark_eV": -0.5}, "Hf 5d": {"electrons_per_atom": 2.7, "centre_eV": null, "lower_mark_eV": null, "upper_mark_eV": -0.4}, "S 3p": {"electrons_per_atom": 4.7, "centre_eV": -4.35, "lower_mark_eV": -5.6, "upper_mark_eV": -3.4}}, "states_at_the_fermi_level_per_eV_per_atom": 0.35, "mean_states_per_eV_per_atom_in_ranges_from_the_fermi_level": {"−1.5 to 0 eV": 0.39, "−0.3 to 0 eV": 0.26, "0 to 0.3 eV": 0.35, "0 to 1.5 eV": 0.91}, "shares_at_the_fermi_level_percent": {"U 6d": 37, "Hf 5d": 28, "U 5f": 12, "S 3p": 11, "the rest": 12}, "states_at_the_fermi_level_per_eV_per_atom_of_its_element": {"U 6d": 0.77, "U 5f": 0.25, "Hf 5d": 1.17, "S 3p": 0.076}}, "ground_state": {"method": "r²SCAN", "program": "our DFT code", "energy_above_hull_meV_per_atom": 30, "magnetic_order": "antiferromagnetic"}, "notes_on_the_results": {"notes": ["Part of U 6d lies far down, among the s bands, which pull its lower mark down to −14.0 eV, and can pull its centre too, which comes out at −5.52 eV, so neither is given as a value.", "Part of Hf 5d lies far down, among the s bands, which pull its lower mark down to −11.1 eV, and can pull its centre too, which comes out at −4.54 eV, so neither is given as a value.", "Within 1.5 eV of the Fermi level the density of states, per eV and atom and averaged over about 0.1 eV, is highest (1.60) at the upper end of that range. Unaveraged, it is under 0.002, as in a gap or a very light band, from about −3.13 to −0.93 eV.", "The remaining notes are on the crystal's structure and ground state.", "The ground state's moments on uranium are the spins alone, without the orbital moments that spin–orbit coupling brings. The real moments on uranium, and their order, may be quite different, and in many such metals they vanish.", "In its magnetic order, a distortion strains the crystal by up to 0.3% and shifts atoms by up to 0.01 Å, which is averaged out in the structure that is given."]}, "run_times": {"this_property": ["Our DFT code, r²SCAN single point with density of states (24 atoms, 90 k-points, 540-point k-mesh for the density of states, spin-polarised): 35 min on 16 vCPUs (Intel Xeon)."]}}